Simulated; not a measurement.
{"formula": "SrCuTe2Se4", "space_group": "I-42m", "property": "plasma frequency and Fermi velocity", "method": {"name": "r²SCAN+rVV10", "program": "The DFT code and BoltzTraP2 26.3.1", "known_error": "In our tests on 28 metals, its plasma frequencies missed the measured ones by 13% in the median and were mostly too high, most of all in the magnets Fe and FeSn, at 1.7 and 2.6 times the measured."}, "notes": ["BoltzTraP2 interpolated the bands from 1639 irreducible k-points. The sums over the Fermi surface are at 300 K, without spin–orbit coupling. The plasma frequency is Drude's, unscreened. All electrons are taken to have one mean free path λ, which isn't calculated. Correlations that make electrons heavier are left out."], "structure": {"cell": {"a": 7.414, "c": 7.58}, "sites": [["Sr", "2a", 0, 0, 0], ["Cu", "2b", 0, 0, 0.5], ["Te", "4d", 0, 0.5, 0.25], ["Se", "8i", 0.1974, 0.1974, 0.3368]], "relaxed_in": "r²SCAN+rVV10", "starting_structure": "a calculated one from the Alexandria database"}, "values": {"plasma_frequency_eV": 3.63, "rms_fermi_velocity_1e5_m_per_s": 5.47, "resistivity_times_mean_free_path_1e-16_ohm_m2": 22.0, "lowest_plasma_frequency_eV": 2.26, "highest_plasma_frequency_eV": 4.15, "resistivity_times_mean_free_path_along_best_axis_1e-16_ohm_m2": 17.2, "resistivity_times_mean_free_path_along_worst_axis_1e-16_ohm_m2": 49.6}, "ground_state": {"method": "r²SCAN+rVV10", "program": "dft", "energy_above_hull_meV_per_atom": 88, "magnetic_order": "none"}, "notes_on_the_results": {"notes": ["The plasma frequency is 4.15 eV in the ab plane and 2.26 along c, with a root mean square of 3.63. On their own k-mesh, these sums have 0.44 states per eV and atom at the Fermi level.", "The resistivity times λ is 17.2 × 10⁻¹⁶ Ω m² in the ab plane and 49.6 along c, with a harmonic mean of 22.0."]}, "run_times": {"this_property": ["r²SCAN+rVV10 single point with band energies (8 atoms, 6×6×6 k-mesh, bands at 40 k-points): 28 s on 4 vCPUs (AMD EPYC).", "r²SCAN+rVV10 single point with band energies, 8 runs (8 atoms, 6×6×6 k-mesh): from 13 s (bands at 102 k-points) to 68 s (bands at 1,639 k-points) on 16 vCPUs (AMD EPYC), summing to 4.3 min.", "BoltzTraP2, band interpolation and Boltzmann transport, 5 runs (8 atoms, 5 bands): from 6 s (40 irreducible k-points) to 34 s (1,639 irreducible k-points) on 4 vCPUs (AMD EPYC), summing to 68 s.", "Together these used 75 vCPU-minutes."]}}